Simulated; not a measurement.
{"formula": "CaY2S4", "space_group": "Pnma", "property": "point defect", "of": {"defect": "interstitial H"}, "method": {"name": "r²SCAN supercell at one k-point, searched from several starting structures in PBEsol, corrected for its size, and set against HSE06's band edges", "program": "VASP 6.6.1, with our DFT code for the band edges and the permittivity, and pydefect 0.10.1 for the correction", "known_error": "Hydrogen's levels were 0.07 eV from measured ones on average in eight semiconductors; formation energies were 0.5 eV off for Schottky and Frenkel pairs, nearly all in halides, and a like calculation of neutral oxygen vacancies was 0.8 eV off."}, "notes": ["Charges from +1 to −1 were calculated, in a supercell of 84 atoms whose images lie 11.7 Å apart. There, at one mean-value k-point, away from Γ, VASP relaxed eleven defect structures with PBEsol, and then, with r²SCAN, the best at each charge that the defect held. A relaxation stops, often at its first step in the second functional, once it is predicted to gain under 4 meV more in the first or 8 meV in the second, and that gain is counted. One that runs out of steps may have up to 50 meV left. The size correction (after Kumagai and Oba) uses a static permittivity of 14.3 to 15.5 by axis.", "Only its likeliest places were calculated, so a lower one may have been missed. Only the nearest neighbours are listed, so longer bonds may be left out. HSE06 often makes so wide a gap too narrow, by a few tenths of an eV or, in the widest, by over 2 eV, so levels may lie further from one edge or both than is given, and one just inside the true gap may be missed. The edges' error also passes into the formation energies of charged states, and of those with a shallow or localised carrier.", "The remaining notes are on the crystal's structure and ground state.", "The gap in r²SCAN is typically 20 to 30% too narrow, by our tests."], "caution": "The crystal's structure or ground state is in some doubt; see the notes after the results.", "values": {"host_band_gap_eV": 2.47, "stable_charges": [1, -1], "transition_levels": [{"charges": "+1/-1", "above_valence_band_eV": 1.9, "below_conduction_band_eV": 0.56}], "formation_energy_with_fermi_level_at_valence_band_top_eV": {"+1": -0.07, "-1": 3.74}, "formation_energy_with_fermi_level_in_mid_gap_eV": 1.17, "growth_for_these_energies": {"favours_the_defect": "most", "chemical_potentials_from_elements_at_0_K_eV": {"H": -0.71}, "in_equilibrium_with": ["H₂ gas at 1000 K and 1 bar"]}}, "structure": {"cell": {"a": 12.997, "b": 3.898, "c": 13.133}, "sites": [["Ca", "4c", 0.1298, 0.25, 0.0819], ["Y", "4c", 0.3541, 0.25, 0.2967], ["Y", "4c", 0.3917, 0.25, 0.9168], ["S", "4c", 0.0288, 0.25, 0.8824], ["S", "4c", 0.2442, 0.25, 0.4744], ["S", "4c", 0.2821, 0.25, 0.737], ["S", "4c", 0.4672, 0.25, 0.1173]], "relaxed_in": "r²SCAN", "starting_structure": "a calculated one from the Materials Project"}, "ground_state": {"method": "r²SCAN", "program": "our DFT code", "energy_above_hull_meV_per_atom": 0, "magnetic_order": "none"}, "notes_on_the_results": {"notes": ["Aligned by the mean electrostatic potential, HSE06's valence-band top lies 0.37 eV below r²SCAN's, and its conduction-band bottom 0.15 eV above r²SCAN's, whose gap is 1.94 eV with the supercell's settings. Unless it is said below, a deep level stays put while those edges move, so its depth changes by that edge's shift.", "The level (+1/−1) takes more than one electron at once (negative U), and there the charge 0 lies 0.53 eV higher by a hydrogen-like estimate.", "At a charge of +1, it has 1 S at 1.36 Å. At a charge of −1, it has 2 Y at 2.15 Å and 1 S at 2.58 Å.", "H₂ is taken as no richer than at 1000 K and 1 bar, and all else is at 0 K. Steam and hydrogen's other gaseous compounds are counted only as solids at 0 K, so in a crystal that hydrogen reduces easily the true formation energy is higher. With the Fermi level less than 0.07 eV above the valence-band top its energy is below zero, so it would form until it had pushed the Fermi level back.", "The remaining notes are on the crystal's structure and ground state.", "Learned potentials relaxed some other structures of this formula and put them higher, and DFT didn't calculate them, so one may still be lower."]}, "run_times": {"this_property": ["Our DFT code, r²SCAN single point (28 atoms, 20 k-points): 20 s on 4 vCPUs (AMD EPYC).", "Our DFT code, HSE06 single point (28 atoms, 24 k-points): 3.9 min on 32 vCPUs (AMD EPYC).", "Our DFT code, r²SCAN single point with band energies (28 atoms, 32 k-points, bands at 4 k-points): 10 s on 16 vCPUs (AMD EPYC).", "Our DFT code, r²SCAN DFPT Γ-point phonons, permittivity and Born charges with their ground state (28 atoms, 24 k-points, further k-points of its own for the field's response): 3.6 min on 16 vCPUs (AMD EPYC).", "pydefect, finite-size charge corrections, 11 runs: 2 to 4 s each on 4 vCPUs, summing to 24 s.", "Its runs, timed or not, include those on the perfect crystal, and any on an element, but not those behind its hull of competing phases."]}}